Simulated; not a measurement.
{"formula": "Ti5Te", "space_group": "P-62m", "property": "relaxed structure and formation energy", "method": {"name": "r²SCAN", "program": "dft", "known_error": "On alloys and other crystals with few anions or none in our tests, it missed measured formation enthalpies by 0.05 eV per atom and volumes by 1.5% on average. Its competing phases and elements may have used any of our builds. Put on one zero, their energies agreed within 0.13 meV per atom in nine of ten, but about one magnetic run in fifty ended in another state."}, "notes": ["A learned potential took the relaxation's first steps, and DFT finished it. No distortion of lower symmetry was looked for, except any that an order of spins or orbitals brings, so the crystal may be unstable against one.", "The values with spin–orbit coupling rest on a further run, with no atom moved and the spins started along c. All the others leave it out.", "The hull is built from a list of measured and predicted phases of these elements, in the same method. Most of those were relaxed by a learned potential and then loosely by DFT, which in a few left the potential's cell as it was.", "In our tests the cohesive energies of 22 transition metals missed by 0.4 eV per atom on average, and a compound carries its elements' errors in proportion.", "The states at the Fermi level are averaged over about 0.1 eV.", "A label such as Ti1 counts that element's sites, in the structure's order.", "The formation energy is relative to ω-Ti (lower in r²SCAN than its usual form) and trigonal Te.", "Our list of phases has no other structure of this formula, so none was compared."], "caution": "Some of these results are doubtful; see the notes after them.", "values": {"formation_energy_eV_per_atom": -0.145, "energy_above_hull_meV_per_atom": 151, "cohesive_energy_eV_per_atom": 4.43, "band_gap_eV": 0.0, "states_at_fermi_level_per_eV_per_atom": 1.03, "unenhanced_sommerfeld_coefficient_mJ_per_K2_per_mol_of_atoms": 2.43, "density_g_per_cm3": 5.77, "volume_Å3_per_atom": 17.6, "magnetic_order": "ferrimagnetic", "kind_of_order_is_decided_in_this_method": false, "net_moment_μB_per_formula_unit": 0.13, "formation_energy_with_spin_orbit_eV_per_atom": -0.14, "band_gap_with_spin_orbit_eV": 0.0, "states_at_fermi_level_with_spin_orbit_per_eV_per_atom": 1.03, "dimensions_of_bonding": 3, "is_polar": false, "nearest_neighbours_Å": {"Ti–Ti": 2.81, "Ti–Te": 2.88}, "neighbours": {"Ti1": "9 Ti (3 at 2.92 and 6 at 2.94 Å) and 3 Te at 2.92 Å", "Ti2": "10 Ti (2 at 2.81, 4 at 2.94 and 4 at 2.97 Å) and 2 Te at 2.88 Å", "Te": "12 Ti (6 at 2.88 and 6 at 2.92 Å) [TeTi₁₂ anticuboctahedron]"}, "lowest_mixture_of_other_formulas": [{"formula": "Ti", "share_of_atoms": 0.625}, {"formula": "Ti5Te4", "space_group": "I4/m", "share_of_atoms": 0.375, "formation_energy_eV_per_atom": -0.788, "structure_is_from": "the Materials Project"}], "energy_above_that_mixture_meV_per_atom": 151}, "structure": {"cell": {"a": 5.057, "c": 4.768}, "sites": [["Ti", "2c", "1/3", "2/3", 0], ["Ti", "3g", 0.3212, 0, 0.5], ["Te", "1a", 0, 0, 0]], "relaxed_in": "r²SCAN", "before_relaxation": {"source": "a calculated one from the Open Quantum Materials Database", "space_group": "P-62m", "cell": {"a": 5.041, "c": 4.762}, "sites": [["Ti", "2c", "1/3", "2/3", 0], ["Ti", "3g", 0.3236, 0, 0.5], ["Te", "1a", 0, 0, 0]]}}, "notes_on_the_results": {"notes": ["Through its 3 Te, Ti1 shares edges with 3 Ti, and corners with 27 Ti (Ti–Te–Ti 61 to 180°). Through its 2 Te, Ti2 shares edges with 2 Ti, and corners with 18 Ti (Ti–Te–Ti 61 to 147°).", "The magnetic order is undecided, since the lowest states are too close to rank with confidence. DFT often gives a metal weak moments that the real one lacks, so this one's may not be real."]}, "run_times": {"relaxation_and_ground_state": ["The learned potential PET-MAD, first guess at the structure, which DFT may not use (6 atoms): 12 s on 4 vCPUs (AMD EPYC).", "r²SCAN single point, 8 runs: from 9 s (6 atoms, 8×8×8 k-mesh, light settings) to 52 s (6 atoms, 8×8×8 k-mesh, spin-polarised, light settings) on 4 vCPUs (AMD EPYC), summing to 3.0 min.", "r²SCAN single point, 2 runs (spin-polarised, light settings): 21 s (12 atoms, 256 k-points) and 24 s (6 atoms, 8×8×8 k-mesh) on 16 vCPUs (AMD EPYC).", "r²SCAN relaxation, 3 runs (6 atoms): from 10 s (1,100 k-points, 5 steps) to 19 s (1,100 k-points, spin-polarised, 4 steps) on 16 vCPUs (AMD EPYC), summing to 41 s.", "r²SCAN single point with band energies (6 atoms, 1,100 k-points, bands at 188 k-points, spin-polarised): 15 s on 16 vCPUs (AMD EPYC).", "r²SCAN single point with density of states (6 atoms, 6×6×6 k-mesh, 12×12×12 k-mesh for the density of states, spin-polarised): 28 s on 4 vCPUs (AMD EPYC).", "r²SCAN+SOC single point with density of states (6 atoms, 6×6×6 k-mesh, 12×12×12 k-mesh for the density of states): 26 s on 16 vCPUs (AMD EPYC).", "Together these used 49 vCPU-minutes."]}}